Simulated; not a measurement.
{"material": "A free film of antipolar orthorhombic (Pbca) Hf0.5Zr0.5O2 with (211) faces, 5 layers of cations thick, at its crystal's own lattice, with 8 × (H2O taken up) on each face of the cell", "series": ["A free film of antipolar orthorhombic (Pbca) Hf0.5Zr0.5O2 with (211) faces, 5 layers of cations thick, at its crystal's own lattice, with both faces ended alike. What changes is the ending.", "A free film of a compound in the phase antipolar orthorhombic (Pbca) with (211) faces, 5 layers of cations thick, at its crystal's own lattice, with 8 × (H2O taken up) on each face of the cell. What changes is the compound.", "A free film of antipolar orthorhombic (Pbca) Hf0.5Zr0.5O2 with (211) faces, 5 layers of cations thick, at its crystal's own lattice, with n × (H2O taken up) on each face of the cell. What changes is the number n."], "method": "Plane-wave PAW DFT in VASP 6.6.1, with static nuclei and a 600 eV cutoff, on a neutral periodic film of Zr20Hf20O96H32 with 14 Å of vacuum and a dipole correction. It was cut from the crystal's r²SCAN+rVV10 structure (indexed on a cell of 10.023, 5.238 and 5.063 Å at 90.0°, 90.0° and 90.0°), with a face of 7.286 × 12.391 Å at 88.9°. Hf and Zr fill alternate planes, which cross the film. Energies are on a 1×1 k-mesh that is shifted off Γ. There is no vibrational energy, substrate or electrode. The learned potential PET-MAD, with an electrostatic term of ours, relaxed 1584 arrangements of a face on 1 cut of the crystal, with the inside held, and then 48 whole films. It also relaxed 8 starts made from the forms that like films take at another thickness or strain, in a smaller cell or in a like compound, or from its own with Hf and Zr exchanged. This film comes from such a start. With steps from PET-MAD, r²SCAN+rVV10 relaxed 5 structures, and this is the lowest that keeps the phase. The others ended +0.02, +0.24, +0.28 and +0.29 eV from it. No larger cell was searched, and no other phase unless this film or a like one fell into it. Every atom was free, with no symmetry. The other functionals' values are single points on that structure and on its crystal's. By our own marks, a film keeps its phase if at most a twentieth of its middle layers' bonds break, as few are new, and as vectors they lie within 0.35 Å of the crystal's on average. A bond that moves by over 1.2 Å counts as broken.", "known_errors": ["r²SCAN+rVV10's adsorption energies of water, with no vibrations, against 10 heats measured on oxides' powders: 39% off on average (our mark is 25%), and 10 are too large in size; the changes between them are 59% off (mark 50%), and 26 of 33 go the right way. This missed our marks.", "r²SCAN+rVV10's adsorption energies of water and ammonia, with no vibrations, against 6 from thermal desorption off single faces of TiO2 and MgO: 24% off on average (our mark is 25%), and 5 are too large in size; the changes between them are 40% off (mark 50%), and 6 of 6 go the right way. This met our marks.", "r²SCAN+rVV10's surface energies with water, against 7 measured on powders: 62% off on average (our mark is 25%), and 0 are too large in size; the changes between them are 92% off (mark 50%), and 13 of 17 go the right way. This missed our marks.", "The crystals' ionisation energies in HSE06, one-shot or self-consistent, against 9 from photoemission on oxides and GaN: 7% off on average (our mark is 10%), and 3 are too large in size; the changes between them are 71% off (mark 50%), and 24 of 27 go the right way. This missed our marks.", "A search with twice the effort, from another seed, found a lower form, by over 0.02 J/m², in 3 of 34 films with an ending or moved ions that keep their phase. The largest gain was 0.09 J/m², or 8% of their mean surface energy.", "The records give the forms so found, but a film with no such start may have missed as much.", "With hydrogen on the faces, the levels depend on which of several nearly tied arrangements is lowest. In 33 of our first 94 watered films with several forms, those within 0.1 eV of each other differed by over 0.5 eV in the vacuum's step, and by up to 1.9 eV, or 30% of an ionisation energy.", "In PBEsol, Quantum ESPRESSO's energies for each area differ from VASP's by 1.1% on average, in 82 of our bare films.", "On average over the 306 of our bare Hf0.5Zr0.5O2 films that had both, one-shot HSE06 differs from self-consistent HSE06 by 0.2% in the energy for each area, +0.05 eV (+0.6%) in the ionisation energy and +0.13 eV (+2.4%) in the gap."], "doubts": ["Some of these results are doubtful; see the notes after them."], "thickness_at_the_crystal's_density_nm": 1.47, "r²SCAN+rVV10_phase": "Of the 106 bonds that its middle has as cut, it has broken 0, and it has made 0 new. As vectors they lie 0.02 Å from the crystal's. The coordination there is 6.9. So it keeps its phase.", "energies": {"about": "The film's energy over that of its crystal and the gases, for the area of its two faces, so it's their mean. The cell takes up 16 H2O, as free molecules at 0 K.", "surface_energy_J_per_m2": {"r²SCAN+rVV10": -0.263, "r²SCAN": -0.297, "PBEsol": -0.372, "LDA": -0.709}, "the_compound's_usual_phase": "monoclinic (P2₁/c)", "the_film's_energy_over_that_phase's_crystal_and_the_gases_meV_per_cation": {"r²SCAN+rVV10": -52.6, "r²SCAN": -42.6, "PBEsol": -64.0, "LDA": -172.9}, "its_own_crystal's_part_of_that_meV_per_cation": {"r²SCAN+rVV10": 21.6, "r²SCAN": 40.9, "PBEsol": 40.9, "LDA": 26.8}, "coverage": "8.86 × (H2O taken up) per nm²", "energy_of_the_change_from_the_bare_film_eV": {"for": "each (H2O taken up)", "r²SCAN+rVV10": -1.282, "r²SCAN": -1.129, "PBEsol": -1.137, "LDA": -1.548, "methods_agree_on_the_sign": "yes"}}, "r²SCAN+rVV10_stress": {"about": "The film's stress beyond its crystal's, as the mean of its two faces. It's positive where a face would shrink, and x is along the cell's first axis.", "surface_stress_N_per_m": {"xx": 0.73, "yy": 0.03, "xy": -0.06}}, "levels_eV": {"the_top's_vacuum_over_the_bottom's": {"r²SCAN+rVV10": -0.42, "r²SCAN": -0.42, "PBEsol": -0.4, "LDA": -0.42}}, "r²SCAN+rVV10_structure": {"about": "Coordinations are Hoppe's effective ones, with their weighted bond lengths. An anion's charge is Bader's, with its hydrogens'. A face's anions are those down to 1.2 Å under its outer layer of cations.", "space_group_within_0.05_A": "P1", "its_cut_leaves_two_like_faces": true, "the_crystal": {"coordination": 6.9, "bond_A": 2.141, "bader_charge_e": 2.67, "anions": ["8 O on 3 cations at 2.11 Å, -1.33 e", "8 O on 4 cations at 2.18 Å, -1.34 e"]}, "layers_of_cations_from_the_top": {"coordination": [6.7, 6.8, 6.9, 6.8, 6.8], "bond_A": [2.14, 2.142, 2.142, 2.142, 2.144], "bader_charge_e": [2.67, 2.68, 2.67, 2.67, 2.67]}, "spacings_between_them_A": [2.938, 2.947, 2.948, 2.944], "their_changes_from_the_crystal's_percent": [-0.3, 0.1, 0.1, 0.0], "each_face's_anions_and_any_foreign_ones_inside": {"top": ["7 O on 3 cations at 2.12 Å, -1.31 e", "4 O on 4 cations at 2.17 Å, -1.34 e", "4 OH on 1 cation at 2.16 Å, -0.70 e", "3 OH on 2 cations at 2.15 Å, -0.69 e", "1 OH on 3 cations at 2.29 Å, -0.70 e", "1 OH2 on 0 cations, -0.01 e", "3 OH2 on 1 cation at 2.32 Å, +0.00 e"], "bottom": ["8 O on 3 cations at 2.13 Å, -1.32 e", "4 O on 4 cations at 2.16 Å, -1.34 e", "3 OH on 1 cation at 2.16 Å, -0.70 e", "3 OH on 2 cations at 2.19 Å, -0.69 e", "1 OH2 on 0 cations, -0.01 e", "4 OH2 on 1 cation at 2.32 Å, -0.00 e"]}, "cell_A": [[7.286, 0.0, 0.0], [0.248, 12.388, 0.0], [0.0, 0.0, 34.7]], "fractional_positions": {"H": "0.1786 0.2515 0.7981; 0.0206 0.9151 0.7579; 0.1623 0.2025 0.7553; 0.3764 0.3254 0.7498; 0.0567 0.3694 0.7491; 0.5577 0.8639 0.7468; 0.2044 0.8577 0.7441; 0.2127 0.0510 0.7412; 0.2468 0.5839 0.7402; 0.9468 0.6771 0.7349; 0.4024 0.4471 0.7349; 0.9837 0.4857 0.7318; 0.7337 0.2584 0.7272; 0.4922 0.0233 0.7214; 0.6905 0.4734 0.7211; 0.9597 0.0386 0.7156; 0.2300 0.7267 0.2855; 0.4826 0.2971 0.2800; 0.6729 0.7851 0.2749; 0.0929 0.3078 0.2729; 0.6539 0.6143 0.2722; 0.5371 0.8822 0.2675; 0.7927 0.3219 0.2642; 0.9018 0.1621 0.2638; 0.2621 0.1892 0.2624; 0.2460 0.0179 0.2605; 0.9895 0.7222 0.2602; 0.1487 0.4145 0.2519; 0.0697 0.9520 0.2510; 0.8207 0.4391 0.2488; 0.0312 0.5709 0.2451; 0.0331 0.5205 0.2019", "O": "0.1877 0.2709 0.7714; 0.0690 0.8523 0.7447; 0.4682 0.3713 0.7374; 0.4529 0.8914 0.7327; 0.9684 0.4059 0.7318; 0.1313 0.1057 0.7305; 0.3148 0.5455 0.7206; 0.9478 0.6148 0.7183; 0.4953 0.0916 0.7065; 0.8664 0.9951 0.7015; 0.7436 0.2562 0.6996; 0.6662 0.4809 0.6939; 0.2250 0.7576 0.6903; 0.7403 0.7837 0.6896; 0.2326 0.2874 0.6872; 0.2343 0.9560 0.6753; 0.0033 0.5013 0.6582; 0.4961 0.6709 0.6559; 0.9775 0.1655 0.6535; 0.4803 0.1973 0.6460; 0.9840 0.7048 0.6442; 0.6143 0.9584 0.6439; 0.3718 0.4600 0.6428; 0.7331 0.3513 0.6344; 0.9769 0.9174 0.6225; 0.3603 0.8212 0.6140; 0.1058 0.3203 0.6128; 0.2369 0.0884 0.6120; 0.7233 0.5809 0.6109; 0.7330 0.1142 0.6038; 0.2285 0.6119 0.6031; 0.7260 0.7784 0.5918; 0.4726 0.3312 0.5790; 0.9808 0.4991 0.5698; 0.4719 0.9941 0.5678; 0.4795 0.5280 0.5625; 0.9664 0.0248 0.5607; 0.0969 0.7893 0.5577; 0.8484 0.2849 0.5573; 0.2198 0.1896 0.5498; 0.4667 0.7433 0.5369; 0.8408 0.6473 0.5289; 0.5931 0.1488 0.5282; 0.7256 0.9124 0.5271; 0.2111 0.4091 0.5264; 0.2250 0.9420 0.5199; 0.7146 0.4375 0.5179; 0.2113 0.6074 0.5084; 0.9637 0.1581 0.4935; 0.4691 0.3266 0.4853; 0.9606 0.8211 0.4824; 0.9681 0.3562 0.4769; 0.4559 0.8527 0.4751; 0.3370 0.1130 0.4729; 0.5840 0.6154 0.4728; 0.7098 0.0183 0.4656; 0.9558 0.5718 0.4524; 0.3271 0.4746 0.4457; 0.0818 0.9755 0.4433; 0.2159 0.7404 0.4418; 0.6997 0.2370 0.4408; 0.7134 0.7689 0.4345; 0.2014 0.2651 0.4326; 0.7024 0.4347 0.4233; 0.4510 0.9857 0.4094; 0.9555 0.1538 0.3998; 0.4486 0.6457 0.3980; 0.4552 0.1831 0.3925; 0.9460 0.6788 0.3907; 0.8196 0.9401 0.3884; 0.0767 0.4428 0.3880; 0.1986 0.8461 0.3796; 0.4431 0.4034 0.3691; 0.8107 0.3032 0.3588; 0.5773 0.7972 0.3574; 0.1901 0.0633 0.3571; 0.7052 0.5687 0.3571; 0.2012 0.5981 0.3490; 0.6899 0.0956 0.3472; 0.1809 0.2613 0.3383; 0.9377 0.8102 0.3236; 0.4475 0.9758 0.3185; 0.9512 0.4784 0.3144; 0.9486 0.0094 0.3100; 0.4426 0.5061 0.3064; 0.5303 0.2817 0.3054; 0.3169 0.7661 0.3025; 0.6799 0.6669 0.2918; 0.9179 0.2224 0.2809; 0.3114 0.1261 0.2750; 0.6667 0.8658 0.2714; 0.0523 0.6604 0.2712; 0.1961 0.3592 0.2703; 0.7279 0.3937 0.2611; 0.1971 0.9407 0.2578; 0.0111 0.5018 0.2283", "Hf": "0.0015 0.8544 0.6763; 0.4961 0.3480 0.6740; 0.2514 0.1195 0.6722; 0.7668 0.6248 0.6696; 0.4936 0.6813 0.5914; 0.9961 0.1786 0.5903; 0.2456 0.4436 0.5877; 0.7427 0.9416 0.5876; 0.9819 0.5069 0.5064; 0.4859 0.0054 0.5055; 0.2327 0.7710 0.5025; 0.7355 0.2693 0.5017; 0.4689 0.3354 0.4213; 0.9757 0.8330 0.4202; 0.7214 0.5980 0.4183; 0.2230 0.0967 0.4178; 0.9592 0.1589 0.3374; 0.4618 0.6544 0.3365; 0.7179 0.9256 0.3324; 0.2184 0.4242 0.3320", "Zr": "0.4653 0.8387 0.6736; 0.9755 0.3441 0.6690; 0.2189 0.6068 0.6671; 0.7159 0.0997 0.6648; 0.9600 0.6684 0.5840; 0.4604 0.1679 0.5834; 0.2104 0.9296 0.5830; 0.7114 0.4275 0.5819; 0.4468 0.4963 0.5009; 0.9515 0.9944 0.4997; 0.6963 0.7581 0.4969; 0.1994 0.2577 0.4963; 0.9344 0.3245 0.4145; 0.4410 0.8219 0.4135; 0.1858 0.5834 0.4125; 0.6861 0.0845 0.4120; 0.4187 0.1411 0.3313; 0.9337 0.6452 0.3300; 0.6838 0.4190 0.3265; 0.1777 0.9117 0.3253"}}, "notes_on_the_results": {"doubts": ["Some of its molecules are on no cation, and can turn at little cost, so its levels and the vacuum's step are those of just one of many nearly tied arrangements."]}, "run_times": ["a crystal's r²SCAN+rVV10 relaxation in VASP, with steps from PET-MAD, 2 runs (12 to 24 atoms): 255 to 776 s each on 16 vCPUs (AMD EPYC).", "a search of the faces with the learned potential PET-MAD, 5 runs (120 to 168 atoms): 695 to 2,801 s each on 16 vCPUs (AMD EPYC, Intel Xeon).", "a film's r²SCAN+rVV10 relaxation in VASP, with steps from PET-MAD, 6 runs (120 to 168 atoms): 903 to 2,245 s each on 32 vCPUs (AMD EPYC).", "relaxations with the learned potential PET-MAD, 4 runs (120 to 168 atoms): 63 to 250 s each on 8 vCPUs (AMD EPYC, Intel Xeon).", "a film's single points in VASP, in r²SCAN+rVV10, r²SCAN, PBEsol and the LDA, with Bader's charges by critic2, 2 runs (120 to 168 atoms): 1,688 to 4,203 s each on 32 vCPUs (AMD EPYC, Intel Xeon).", "a crystal's single points in VASP, in r²SCAN+rVV10, r²SCAN, PBEsol and the LDA, with Bader's charges by critic2 (24 atoms): 374 s on 8 vCPUs (AMD EPYC).", "a crystal's single points in VASP, in r²SCAN+rVV10, r²SCAN, PBEsol and the LDA, with Bader's charges by critic2, 2 runs (12 to 24 atoms): 322 to 505 s each on 16 vCPUs (AMD EPYC).", "a film's one-shot HSE06 single point in VASP, after one in r²SCAN+rVV10 (120 atoms): 4,429 s on 32 vCPUs (AMD EPYC).", "a crystal's one-shot HSE06 single point in VASP, after one in r²SCAN+rVV10, 2 runs (24 atoms): 281 to 952 s each on 16 vCPUs (AMD EPYC, Intel Xeon).", "a molecule's r²SCAN+rVV10 relaxation in VASP, and its single points in the other functionals (3 atoms): 457 s on 16 vCPUs (AMD EPYC).", "a crystal's one-shot HSE06 single point in VASP, after one in r²SCAN+rVV10 (12 atoms): 210 s on 8 vCPUs (AMD EPYC)."]}